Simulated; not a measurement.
{"formula": "Hf2C", "space_group": "R-3m", "property": "plasma frequency and Fermi velocity", "method": {"name": "r²SCAN", "program": "The DFT code and BoltzTraP2 26.3.1", "known_error": "In our tests on 28 metals, its plasma frequencies missed the measured ones by 13% in the median and were mostly too high, most of all in the magnets Fe and FeSn, at 1.7 and 2.6 times the measured."}, "notes": ["BoltzTraP2 interpolated the bands from 396 irreducible k-points. The sums over the Fermi surface are at 300 K, without spin–orbit coupling. The plasma frequency is Drude's, unscreened. All electrons are taken to have one mean free path λ, which isn't calculated. Correlations that make electrons heavier are left out."], "values": {"plasma_frequency_eV": 4.19, "rms_fermi_velocity_1e5_m_per_s": 3.95, "resistivity_times_mean_free_path_1e-16_ohm_m2": 12.6, "lowest_plasma_frequency_eV": 3.64, "highest_plasma_frequency_eV": 4.44, "resistivity_times_mean_free_path_along_best_axis_1e-16_ohm_m2": 11.6, "resistivity_times_mean_free_path_along_worst_axis_1e-16_ohm_m2": 15.0}, "structure": {"cell": {"a": 3.287, "c": 15.724}, "sites": [["Hf", "6c", 0, 0, 0.2546], ["C", "3a", 0, 0, 0]], "relaxed_in": "r²SCAN", "starting_structure": "a calculated one from the Open Quantum Materials Database"}, "ground_state": {"method": "r²SCAN", "program": "dft", "energy_above_hull_meV_per_atom": 38, "magnetic_order": "none"}, "notes_on_the_results": {"notes": ["The plasma frequency is 4.44 eV in the ab plane and 3.64 along c, with a root mean square of 4.19. On their own k-mesh, these sums have 0.70 states per eV and atom at the Fermi level.", "The resistivity times λ is 11.6 × 10⁻¹⁶ Ω m² in the ab plane and 15.0 along c, with a harmonic mean of 12.6.", "The remaining notes are on the crystal's structure and ground state.", "Another structure of this formula, one built by analogy with a form of Ti₂C, in space group Fd-3m, lies 30 meV per atom below the crystal."]}, "run_times": {"this_property": ["r²SCAN single point with band energies, 3 runs (3 atoms, 864 k-points): from 9 s (bands at 144 k-points) to 14 s (bands at 320 k-points) on 4 vCPUs (AMD EPYC), summing to 34 s.", "BoltzTraP2, band interpolation and Boltzmann transport, 2 runs (3 atoms, 2 bands): 4 s (144 irreducible k-points) and 4 s (396 irreducible k-points) on 4 vCPUs (AMD EPYC).", "Together these used 2.8 vCPU-minutes."]}}